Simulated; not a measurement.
{"step": "Al(CH3)* → Al* + CH3*", "covered_by": "Al*, 16 in the cell, or 15.8 a nm²", "face": "RhAl(110)", "about": "Part of a network of reactions for the thermal atomic layer deposition of RhAl on itself. The slab was cut from the crystal at rev-vdW-DF2's lattice (a = 2.990 Å), and is 6.4 Å thick, with its lowest 50% of atoms held and Al and Rh outermost. In rev-vdW-DF2 it had the lowest surface energy of 8 endings of 5 low-index faces that aren't polar, each in its smallest cell, at chemical potentials midway between those of the film's equilibria with its two neighbouring solids. In rev-vdW-DF2's tests of this slab with Cl, CO and an adatom, a finer k-mesh than the energies' moved an energy of adsorption by up to 0.04 eV (2.3%), a wider cell (where the site was the same) by 0.009 eV (0.5%), and more held layers by 0.06 eV (3.7%), where the percentages are of those energies' mean size.", "method": "Plane-wave PAW DFT in our DFT code. rev-vdW-DF2 made the structures and vibrations, from starts that learned potentials proposed, and r²SCAN+rVV10, optB88-vdW and RPBE are single points on those structures. optB88-vdW is close kin to rev-vdW-DF2, so their agreement shows little. RPBE has no dispersion, so it binds large fragments too weakly, to the slab and to each other. A star marks what is adsorbed. Energies are electronic, with no zero-point energy unless they say so. PET-MAD ran with D3 dispersion. The slab is Al32Rh32, with its lowest 32 atoms held, in a cell of 1.01 nm² by 25 Å, with a dipole correction. Its k-mesh is 2×2 shifted for structures and 3×3 for energies, which are extrapolated from a Gaussian smearing of 0.2 eV. Each energy had a search for lower electronic states. rev-vdW-DF2's also tested for a magnet, and the other methods have spin only where it found one. In a bond or a structure the slab's atoms are marked (s) and the layer's (l), and z is from the slab's highest atom under the layer alone. Atoms count as bonded within 1.22 times the sum of their covalent radii plus 0.1 Å, and hollows of different stacking aren't told apart. Wavenumbers are with the slab held still, so by the reduced mass the stretch of a bond to one of its atoms is too low, by up to about half where that atom is much the lighter. The layer is held still too, so the stretch of a heavy atom's bond to one of its light atoms can be several times too low. The layer serves as the surface. Its atoms stay near their places in the lowest arrangement found in which all touch the slab, and none of the slab's moves by over about 1.8 Å. Each energy is taken against that layer alone. Whatever the equation names is added to the whole layer. Whether such a layer would form, or last at a process's temperature, isn't tested here. Each reactant and product is at its lowest found, in a cell of its own with the whole layer.", "the_layer_alone_in_rev-vdW-DF2": {"copies_by_their_bonds": {"Al to 1 Al and 1 Rh": 4, "Al to 1 Al and 2 Rh": 4, "Al to 2 Al and 1 Rh": 4, "Al to 2 Al": 2, "Al to 2 Al and 2 Rh": 2}, "contacts_of_bonding_length_between_copies": {"Al–Al": 48}}, "search": "The learned potential PET-MAD began 18 scans and 40 guesses with the bonds half made, and refined the lowest. DFT tried 3 of its lowest paths, and a lower one may exist. Moves between sites are taken to be faster than the step.", "known_errors": ["Against 15 barriers of small molecules on Ru, Rh, Ir and NiAl, derived from measurements (three are those of functionals that match molecular beams, one of them RPBE), the mean absolute error was 0.41 eV (46% of the mean size) in rev-vdW-DF2, 0.50 (55%) in r²SCAN+rVV10, 0.35 (39%) in optB88-vdW and 0.16 (18%) in RPBE. On average rev-vdW-DF2 put the 7 from the gas 0.56 eV (77%) too low, the 5 splittings on the surface 0.29 eV (31%) too low and the 3 recombinations 0.28 eV (22%) too high. In rev-vdW-DF2, 29 differences between them of over 0.2 eV (0.87 on average) were 58% off, and 86% had the right sign. So rev-vdW-DF2 missed our pass mark (0.2 eV and 25%, with differences under 50% off and 85% right in sign). RPBE met it. Trends between faces are barely tested. No measured case had a halogen, a precursor or a large ligand, or was on Mo or a silicide.", "In all 26 whole reactions that were checked against tabulated enthalpies (of metal halides, carbonyls and RuO₄), all four methods put the way from the gaseous precursor to the film too far uphill, by a mean 1.6 to 1.9 eV a molecule (47% to 57% of the mean size). Their spread doesn't show this error, and how it's shared among the steps is unknown.", "That check is of clean faces. Among spectators only two values were checked, water's binding among O on Ru and CO's barrier to burning among O on Rh (with 0.44 of a layer, against the measured 0.5), and the mean absolute error was 0.18 eV (20% of the mean size) in rev-vdW-DF2, 0.33 (37%) in r²SCAN+rVV10, 0.18 (21%) in optB88-vdW and 0.27 (30%) in RPBE. These are too few for a pass.", "A lower arrangement may exist. A fragment that is no step's reactant has seldom had such a start.", "Of 161 random states and tops on covered faces, a search twice as long from another seed found one lower by over 0.1 eV for 29 (18%), by 1.12 eV at most, and only a higher one for 25. It found one for 1 of the 2 that had none.", "In 14 random cases with no spin in the narrower cells, VASP's r²SCAN+rVV10 gave the saddles' heights over their two ends within 0.008 eV of this program's on average (1.0% of their mean size), and 0.04 eV at worst."], "outcome": "The top is a saddle that was converged on DFT's forces, with a negative curvature along its mode. DFT relaxations from its two sides gave the structures before and after it. Those could stop at 0.05 eV/Å, so either may be a shelf and no true minimum.", "top_above_the_reactants_eV": {"covered": {"r²SCAN+rVV10": 0.81, "optB88-vdW": 0.9, "RPBE": 0.91}, "clean": {"rev-vdW-DF2": 1.46, "r²SCAN+rVV10": 1.58, "optB88-vdW": 1.47, "RPBE": 1.79}}, "top_above_the_products_eV": {"covered": {"r²SCAN+rVV10": 0.36, "RPBE": 0.64}, "clean": {"rev-vdW-DF2": 0.58, "r²SCAN+rVV10": 0.68, "optB88-vdW": 0.5, "RPBE": 0.5}}, "reaction_energy_eV": {"covered": {"rev-vdW-DF2": 0.3, "r²SCAN+rVV10": 0.45, "optB88-vdW": 0.23, "RPBE": 0.27, "range": "0.22 eV, 70% of their mean size (0.22 eV without RPBE)", "signs": "agree"}, "clean": {"rev-vdW-DF2": 0.88, "r²SCAN+rVV10": 0.9, "optB88-vdW": 0.97, "RPBE": 1.29}}, "rise_of_the_top_from_the_clean_face_eV": {"r²SCAN+rVV10": 0.77, "optB88-vdW": 0.64, "RPBE": 0.41, "signs": "agree"}, "rates": {"about": "By transition-state theory, at kT/h over the highest in free energy of the top and the two sides, with no tunnelling, diffusion or count of equivalent paths. Where two fragments meet, a constant is per site, and is to be multiplied by both coverages. The adsorbate's atoms vibrate harmonically on a rigid slab, with imaginary modes and those under 50 cm⁻¹ raised to that, which understates the entropy of what is loosely bound. They leave out the layer's own vibrations and the entropy of its arrangements.", "°C": [200, 300, 400], "forward": {"rev-vdW-DF2_zero_point_change_to_the_top_eV": -0.03, "rev-vdW-DF2_prefactor_over_the_top_at_300_°C_per_s": "1.1e+12", "log10_rate_constant_per_s": {"rev-vdW-DF2": [3.2, 4.8, 5.9], "r²SCAN+rVV10": [3.7, 5.2, 6.2], "optB88-vdW": [2.8, 4.4, 5.5], "RPBE": [2.7, 4.3, 5.5], "range": [1.0, 0.9, 0.7], "range_without_RPBE": [0.9, 0.8, 0.7]}}, "backward": {"rev-vdW-DF2_zero_point_change_to_the_top_eV": -0.02, "rev-vdW-DF2_prefactor_over_the_top_at_300_°C_per_s": "1.0e+12", "log10_rate_constant_per_s": {"rev-vdW-DF2": [6.3, 7.3, 8.0], "r²SCAN+rVV10": [8.4, 9.0, 9.5], "optB88-vdW": [5.0, 6.2, 7.1], "RPBE": [5.4, 6.5, 7.3], "range": [3.4, 2.8, 2.4], "range_without_RPBE": [3.4, 2.8, 2.4]}}}, "in_rev-vdW-DF2": {"apart": {"Al(CH3)*": "Al to 4 Al", "Al*": "Al to 4 Al", "CH3*": "C to 1 Al"}, "along_the_path": {"before": {"eV_against_the_top_on_the_structures_mesh": -0.72, "parting_Al1–C2_Å": 1.97, "bonded": "Al to 4 Al"}, "top": {"eV_against_the_top_on_the_structures_mesh": 0.0, "parting_Al1–C2_Å": 2.15, "bonded": "Al to 4 Al; C to 1 Al"}, "after": {"eV_against_the_top_on_the_structures_mesh": -0.53, "parting_Al1–C2_Å": 3.97, "bonded": "Al to 4 Al; C to 1 Al"}}, "at_the_top": {"bonds_to_the_slab_Å": {"Al1–Al(l)": [2.61, 2.63, 2.65, 2.86], "C2–Al(l)": [2.3]}, "own_bonds_Å": {"Al1–C2": 2.15, "C2–H3": 1.11, "C2–H4": 1.1, "C2–H5": 1.1}, "bader_charge_e": "not given, as its basins were doubtful", "work_function_eV": {"the_layer_alone": 4.21, "with_it": 3.85}, "wavenumbers_cm-1": "19i 100 126 159 195 213 414 537 623 1203 1361 1389 2807 2943 3011", "structure_Å": "Al1 0.00 0.00 4.18; C2 -0.36 -1.88 5.16; H3 -0.59 -2.95 4.94; H4 0.54 -1.93 5.80; H5 -1.22 -1.56 5.77; Al(l) -1.32 0.13 1.91; Al(l) 1.87 -0.45 2.35; Al(l) -0.38 -2.23 2.89; Al(l) 0.73 1.96 2.24"}}, "notes": ["The equation's Al* is a further atom on the whole layer, which is often bound more weakly than the layer's own, and its coverage isn't the layer's."], "doubts": ["Some of these results are doubtful; see the notes after them."], "notes_on_the_results": {"doubts": ["Al(CH3)* moves distant atoms of the slab or the layer by up to 1.0 Å, so its energy may include a change of the face itself.", "Al* moves distant atoms of the slab or the layer by up to 0.61 Å, so its energy may include a change of the face itself.", "CH3* moves an atom of the slab or the layer by 0.95 Å, so it doesn't simply lie on the face as that was cut."]}, "run_times": ["a search for a fragment's layers with the learned potential PET-MAD (84 atoms): 952 s on 16 vCPUs (AMD EPYC).", "anneals by molecular dynamics, and relaxations with a learned potential, and not DFT (80 atoms): 127 s on one shared H100.", "relaxations with a learned potential, and not DFT (80 atoms): 1 s on one shared H100.", "rev-vdW-DF2 relaxation of a slab in our DFT code, 3 runs (80 atoms): 39 to 60 s each on 16 vCPUs (AMD EPYC).", "rev-vdW-DF2 single point on a slab in our DFT code, with a search for lower electronic states, 4 runs (80 to 85 atoms): 18 to 387 s each on 16 vCPUs (AMD EPYC, Intel Xeon).", "a search for a fragment's poses with the learned potential PET-MAD (85 atoms): 208 s on 16 vCPUs (Intel Xeon).", "a search for a step's saddles with the learned potential PET-MAD (85 atoms): 1,500 s on 16 vCPUs (AMD EPYC).", "rev-vdW-DF2 search for a saddle and its ends in our DFT code, with the learned potential PET-MAD choosing the steps (85 atoms): 1,577 s on 16 vCPUs (Intel Xeon).", "r²SCAN+rVV10 single point on a slab in our DFT code, with a search for lower electronic states, 2 runs (80 to 85 atoms): 91 to 177 s each on 16 vCPUs (AMD EPYC, Intel Xeon).", "optB88-vdW single point on a slab in our DFT code, with a search for lower electronic states, 2 runs (80 to 85 atoms): 29 to 45 s each on 16 vCPUs (AMD EPYC, Intel Xeon).", "RPBE single point on a slab in our DFT code, with a search for lower electronic states, 2 runs (80 to 85 atoms): 32 to 141 s each on 16 vCPUs (AMD EPYC, Intel Xeon).", "rev-vdW-DF2 force constants of an adsorbate by finite differences in our DFT code (85 atoms): 647 s on 16 vCPUs (Intel Xeon)."]}